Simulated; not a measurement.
{"formula": "VC10N2H8F3", "space_group": "I222", "property": "band gap and magnetic moments under pressure", "method": {"name": "r²SCAN+rVV10, from cells of slightly less and more volume with the shape and atoms relaxed, at 0 K", "program": "dft", "known_error": "In our tests of r²SCAN on nine mostly stiff crystals without moments, the gap's dE/d ln V was on average 1.0 eV from the measured one and its dE/dP 7 meV per GPa, though a soft crystal's error per GPa can be many times that, and those tests say nothing of a magnet's slopes."}, "notes": ["Its molecules, chains or layers are only weakly bound to one another, so the modulus, and any slope per GPa, is rough.", "The remaining notes are on the crystal's structure and ground state.", "Without a U, the gap in r²SCAN+rVV10 of a compound with moments on an open d shell can be several times too narrow.", "r²SCAN+rVV10 can choose the wrong magnetic order, or give one to a crystal that really has none."], "caution": "Some of these results are doubtful; see the notes after them.", "structure": {"cell": {"a": 3.846, "b": 10.69, "c": 11.283}, "sites": [["N", "4i", 0, 0, 0.1877], ["H", "8k", 0.1985, 0.1888, 0.4164], ["H", "8k", 0.1913, 0.1794, 0.1954], ["V", "2a", 0, 0, 0], ["C", "4i", 0, 0, 0.4348], ["C", "8k", 0.1066, 0.1008, 0.2487], ["C", "8k", 0.1069, 0.1054, 0.3712], ["F", "2b", 0.5, 0, 0], ["F", "4g", 0, 0.1743, 0]], "relaxed_in": "r²SCAN+rVV10", "starting_structure": "a measured one from the Crystallography Open Database"}, "values": {"gap_slope_with_pressure_meV_per_GPa": 10.7, "gap_slope_with_log_volume_eV": -0.33, "least_direct_gap_slope_with_log_volume_eV": -0.36, "log_moment_slope_with_log_volume": 0.01, "hydrostatic_bulk_modulus_GPa": 31.3}, "ground_state": {"method": "r²SCAN+rVV10", "program": "dft", "energy_above_hull_meV_per_atom": 182, "band_gap_eV": 1.15, "magnetic_order": "antiferromagnetic"}, "notes_on_the_results": {"notes": ["With 2% less and more volume (steps of 0.02 in ln V), and the shape and atoms relaxed, in the same magnetic order, the pressure changes by +0.69 and −0.57 GPa, which is a bulk modulus of 31.3 GPa. Each 1% of volume changes a by 0.29%, b by 0.62% and c by 0.09%.", "The r²SCAN+rVV10 gap changes by +6 meV when squeezed and by −7 meV when stretched, so dE/d ln V is −0.33 eV and dE/dP is 10.7 meV per GPa.", "The least direct gap changes by +7 meV when squeezed and by −8 meV when stretched, so its dE/d ln V is −0.36 eV and its dE/dP is 11.5 meV per GPa.", "The integral of the spin density's size, which is 0.10 μB per atom, changes by −0.02% when squeezed and by +0.01% when stretched, so d ln m/d ln V is 0.01.", "A slope of under 1 eV in the volume is within the method's error, so even its sign is unsure."]}, "run_times": {"this_property": ["r²SCAN+rVV10 relaxation in a fixed cell, 7 runs (48 atoms, 100 k-points, spin-polarised): from 64 s (2 steps) to 2.4 min (6 steps) on 16 vCPUs (AMD EPYC), summing to 12 min.", "r²SCAN+rVV10 single point with band energies, 3 runs (48 atoms, 100 k-points, spin-polarised): from 66 s (bands at 54 k-points) to 82 s (bands at 38 k-points) on 16 vCPUs (AMD EPYC), summing to 3.6 min.", "Together these used 4.1 vCPU-hours."]}}